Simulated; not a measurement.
{"subject": "Diffusion of Ga along the Σ5 (310)[001] symmetric tilt boundary of Al (fcc)", "series": ["Solutes and the host's own atoms diffusing along the Σ5 (310)[001] symmetric tilt boundary of Al (fcc), in which the moving element changes", "Diffusion of Ga along grain boundaries of Al (fcc), in which the boundary changes", "Diffusion of Ga along the Σ5 (310)[001] symmetric tilt boundary of metals, in which the host changes"], "method": "Plane-wave PAW r²SCAN, at a cutoff of 360 eV, with no spin–orbit coupling, zero-point energy, tunnelling or entropy. The periodic cell has 176 sites and one defect, 10.2 Å from its images. Its size is fixed, as are the atoms at its second boundary, 14.3 Å away. The perfect crystal's cell has 108 sites, and meshes that are about as dense. A learned potential proposed the defect's forms and the hops between them, some of several atoms at once, within about 4.5 Å of the boundary. An optimiser of ours then relaxed on r²SCAN's forces the forms that might be lowest, and the forms and saddles of the lowest routes, aiming at 0.03 eV/Å, on 4 k-points and with a Gaussian smearing of 0.25 eV. Those runs had no spin. It passed by those of the host's hops that the potential, corrected by the case's DFT results, put about 0.3 eV or more under their route's top. Hops in which atoms pass from site to site in a ring round the cell were left out. Each relaxed hop was traced from end to end, in steps that move no atom by more than about 1 Å, so a short one may have no points but its ends and its top. No frequencies were calculated. Each energy is a single point on 19 k-points, with a search for lower electronic states, extrapolated from a smearing of 0.15 eV. There the program solves a few k-points and interpolates to the rest, and the search's trials take a coarser mesh. The other methods are such single points on r²SCAN's deciding structures, on 19 k-points, scaled to their own volume of Al: PBEsol (300 eV, lengths × 1.0048) and RPBE (300 eV, lengths × 1.0177). Lengths, charges and moments are r²SCAN's. A route is a chain of hops that carries Ga on without end, at least partly along the named direction, and its migration barrier is its highest point over that defect's lowest form. A guest and its vacancy or extra atom travel together, within about half the cell's width, so routes on which they part are left out. Each activation energy counts from the lowest state in its own cell, so where the boundary binds the mover it can have a higher one than the crystal and still carry more. An activation energy adds the cost of forming that defect from the lowest state of Ga in the same cell, with the host's atoms taken from or given to the perfect crystal.", "known_errors": "In random cases without a gap, a second search, twice as hard and on another potential, changed the easiest direction's value by 0.03 eV on average (2% of the mean value), and by over 0.1 eV in 4 of 32, and the other direction's by 0.02 eV on average (1% of the mean value), and by over 0.1 eV in 3 of 32. In tests, mostly of metals' grain boundaries, a new search in a cell of about twice the area changed the easiest direction's value by 0.15 eV on average (8% of the mean value), and by over 0.1 eV in 7 of 12, and the other direction's by 0.13 eV on average (6% of the mean value), and by over 0.1 eV in 3 of 11. One ordered boundary or interface at 0 K isn't a real one, which is more disordered and has many routes.", "lab_check": "This sort missed its lab check, of activation energies in metals. Differences between guests in one metal were off by 0.41 eV, or 148% of their measured size. Differences between metals' self-diffusion were off by 0.50 eV, or 54% of their measured size. Most guests' measurements are of the triple product, which includes segregation, and were compared with the route's top over the guest in the perfect crystal. The median of three of our higher-energy boundaries stood for a polycrystal. Each was taken in its easiest direction, though a real polycrystal needs the harder ones too.", "clean_boundary": {"method": "r²SCAN", "crystal": "fcc", "sigma": 5, "disorientation_deg": 36.87, "energy_J_m2": 0.631, "excess_volume_A": 0.43, "work_of_separation_J_m2": 1.7, "roomiest_hole_radius_A": 2.3, "roomiest_hole_radius_in_the_bulk_A": 2.0, "repeat_in_coincidence_cells": 1, "found_by": "A search of 11,416 trials on interatomic potentials, ranked by the learned PET-MAD, varied the grains' slide, the boundary's number of atoms and its repeat, at the crystal's composition. r²SCAN relaxed the lowest candidates, and this is the lowest of those that ended soundly, or the simplest that ties with it."}, "in_the_perfect_crystal": [{"defect": "Ga on a site", "searched": {"PET-MAD": {"starts": 5, "forms": 1}, "r²SCAN": {"forms": 1}}, "forms": [{"form": "A", "Ga": {"neighbours_A": {"Al": [2.83, 2.83, 2.83, 2.83, 2.83, 2.83, 2.83, 2.83, 2.83, 2.83, 2.83, 2.84]}, "next_atom_beyond_those_A": 3.99, "Voronoi_volume_A3": 16.1, "from_the_nearest_Al_site_A": 0.0}, "over_the_lowest_form_eV": {"r²SCAN": 0.0}}], "lowest_form_over_the_lowest_state_of_Ga_here_eV": {"r²SCAN": 0.0, "PBEsol": 0.0, "RPBE": 0.0}}, {"defect": "Ga in place of Al, with one Al vacancy", "searched": {"PET-MAD": {"starts": 20, "forms": 8, "paths": 22}, "r²SCAN": {"forms": 4, "paths": 3, "further_tops_looked_at": 3}}, "forms": [{"form": "A", "Ga": {"neighbours_A": {"Al": [2.76, 2.76, 2.77, 2.77, 2.83, 2.84, 2.87, 2.87, 2.87, 2.87, 2.9]}, "next_atom_beyond_those_A": 3.9, "Voronoi_volume_A3": 17.3, "from_the_nearest_Al_site_A": 0.1}, "emptiest_Al_site_before_it_was_emptied": {"neighbours_A": {"Al": [2.82, 2.82, 2.82, 2.82, 2.82, 2.82, 2.82, 2.82, 2.82, 2.82, 2.82, 2.82]}, "next_atom_beyond_those_A": 3.99, "Voronoi_volume_A3": 15.9}, "nearest_atom_to_that_site_now_A": 2.73, "Ga_to_that_A": 2.73, "over_the_lowest_form_eV": {"r²SCAN": 0.0}}, {"form": "B", "Ga": {"neighbours_A": {"Al": [2.83, 2.83, 2.83, 2.83, 2.83, 2.83, 2.83, 2.83, 2.85, 2.85, 2.85, 2.85]}, "next_atom_beyond_those_A": 3.99, "Voronoi_volume_A3": 16.2, "from_the_nearest_Al_site_A": 0.0}, "emptiest_Al_site_before_it_was_emptied": {"neighbours_A": {"Al": [2.82, 2.82, 2.82, 2.82, 2.82, 2.82, 2.82, 2.82, 2.82, 2.82, 2.82, 2.82]}, "next_atom_beyond_those_A": 3.99, "Voronoi_volume_A3": 15.9}, "nearest_atom_to_that_site_now_A": 2.78, "Ga_to_that_A": 8.47, "over_the_lowest_form_eV": {"r²SCAN": 0.09}}, {"form": "C", "Ga": {"neighbours_A": {"Al": [2.82, 2.83, 2.83, 2.83, 2.83, 2.83, 2.83, 2.83, 2.84, 2.84, 2.85, 2.86]}, "next_atom_beyond_those_A": 3.99, "Voronoi_volume_A3": 16.1, "from_the_nearest_Al_site_A": 0.0}, "emptiest_Al_site_before_it_was_emptied": {"neighbours_A": {"Al": [2.82, 2.82, 2.82, 2.82, 2.82, 2.82, 2.82, 2.82, 2.82, 2.82, 2.82, 2.82]}, "next_atom_beyond_those_A": 3.99, "Voronoi_volume_A3": 15.9}, "nearest_atom_to_that_site_now_A": 2.77, "Ga_to_that_A": 4.89, "over_the_lowest_form_eV": {"r²SCAN": 0.09}}], "lowest_form_over_the_lowest_state_of_Ga_here_eV": {"r²SCAN": 0.64, "PBEsol": 0.69, "RPBE": 0.56}, "main_hops": [{"hop": 1, "between_forms": ["A", "A"], "atoms_that_move_A": [["Ga", 2.63]], "Ga_at_the_top": {"neighbours_A": {"Al": [2.56, 2.56, 2.56, 2.56]}, "next_atom_beyond_those_A": 3.09, "Voronoi_volume_A3": 19.9}, "top_over_its_two_ends_eV": {"r²SCAN": [0.45, 0.45]}, "top_over_the_lowest_form_eV": {"r²SCAN": 0.45}}, {"hop": 2, "between_forms": ["A", "C"], "atoms_that_move_A": [["Al", 2.72]], "Al_at_the_top": {"neighbours_A": {"Al": [2.58, 2.58, 2.59, 2.59, 3.04, 3.05, 3.07, 3.07]}, "next_atom_beyond_those_A": 3.68, "Voronoi_volume_A3": 19.9}, "top_over_its_two_ends_eV": {"r²SCAN": [0.78, 0.68]}, "top_over_the_lowest_form_eV": {"r²SCAN": 0.78}}], "lowest_route_in_any_direction": {"hops_in_a_repeat": 7, "repeat_A": 2.83, "highest_hop": 2, "migration_barrier_eV": {"r²SCAN": 0.78, "PBEsol": 0.63, "RPBE": 0.61}}}, {"defect": "Ga as an interstitial, or on a site beside an interstitial Al atom", "not_calculated": "The learned potential put this defect's forms, and any routes that it found, over 1 eV above another's."}], "at_the_boundary": [{"defect": "Ga on a site", "searched": {"PET-MAD": {"starts": 24, "forms": 8}, "r²SCAN": {"forms": 5}}, "forms": [{"form": "A", "Ga": {"height_A": 1.29, "neighbours_A": {"Al": [2.54, 2.69, 2.72, 2.72, 2.78, 2.83, 2.84, 2.84, 3.06, 3.06]}, "next_atom_beyond_those_A": 3.85, "Voronoi_volume_A3": 17.2, "from_the_nearest_Al_site_A": 0.02}, "over_the_lowest_form_eV": {"r²SCAN": 0.0}}, {"form": "B", "Ga": {"height_A": 0.01, "neighbours_A": {"Al": [2.73, 2.73, 2.73, 2.73, 2.75, 2.75, 2.79, 2.81, 2.89, 2.9]}, "next_atom_beyond_those_A": 3.89, "Voronoi_volume_A3": 16.4, "from_the_nearest_Al_site_A": 0.03}, "over_the_lowest_form_eV": {"r²SCAN": 0.03}}, {"form": "C", "Ga": {"height_A": 0.04, "neighbours_A": {"Al": [2.88, 2.89, 2.93, 2.93, 2.95, 2.95, 3.19, 3.19, 3.22, 3.22, 3.25, 3.25, 3.27, 3.29]}, "next_atom_beyond_those_A": 3.99, "Voronoi_volume_A3": 20.2, "from_the_nearest_Al_site_A": 0.08}, "over_the_lowest_form_eV": {"r²SCAN": 0.08}}], "lowest_form_over_the_lowest_state_of_Ga_here_eV": {"r²SCAN": 0.0, "PBEsol": 0.0, "RPBE": 0.0}}, {"defect": "Ga in place of Al, with one Al vacancy", "searched": {"PET-MAD": {"starts": 175, "forms": 171, "paths": 627}, "r²SCAN": {"forms": 18, "paths": 14, "further_tops_looked_at": 36}}, "forms": [{"form": "A", "Ga": {"height_A": 0.04, "neighbours_A": {"Al": [2.69, 2.69, 2.71, 2.71, 2.72, 2.73, 2.74, 2.9, 2.9]}, "next_atom_beyond_those_A": 3.76, "Voronoi_volume_A3": 16.9, "from_the_nearest_Al_site_A": 0.05}, "emptiest_Al_site_before_it_was_emptied": {"height_A": 1.29, "neighbours_A": {"Al": [2.57, 2.71, 2.73, 2.73, 2.77, 2.79, 2.83, 2.83, 2.97, 2.97]}, "next_atom_beyond_those_A": 3.87, "Voronoi_volume_A3": 16.9}, "nearest_atom_to_that_site_now_A": 2.26, "Ga_to_that_A": 2.75, "over_the_lowest_form_eV": {"r²SCAN": 0.0}}, {"form": "B", "Ga": {"height_A": 1.3, "neighbours_A": {"Al": [2.55, 2.7, 2.71, 2.74, 2.77, 2.83, 2.83, 2.85, 3.01]}, "next_atom_beyond_those_A": 3.85, "Voronoi_volume_A3": 19.0, "from_the_nearest_Al_site_A": 0.03}, "emptiest_Al_site_before_it_was_emptied": {"height_A": 0.0, "neighbours_A": {"Al": [2.87, 2.87, 2.97, 2.97, 2.97, 2.97, 3.15, 3.15, 3.18, 3.18, 3.18, 3.18, 3.25, 3.25]}, "next_atom_beyond_those_A": 3.99, "Voronoi_volume_A3": 19.9}, "nearest_atom_to_that_site_now_A": 2.83, "Ga_to_that_A": 2.97, "over_the_lowest_form_eV": {"r²SCAN": 0.0}}, {"form": "C", "Ga": {"height_A": 0.01, "neighbours_A": {"Al": [2.71, 2.72, 2.74, 2.75, 2.76, 2.76, 2.8, 2.82, 2.88]}, "next_atom_beyond_those_A": 3.89, "Voronoi_volume_A3": 18.7, "from_the_nearest_Al_site_A": 0.03}, "emptiest_Al_site_before_it_was_emptied": {"height_A": 0.0, "neighbours_A": {"Al": [2.87, 2.87, 2.97, 2.97, 2.97, 2.97, 3.15, 3.15, 3.18, 3.18, 3.18, 3.18, 3.25, 3.25]}, "next_atom_beyond_those_A": 3.99, "Voronoi_volume_A3": 19.9}, "nearest_atom_to_that_site_now_A": 2.83, "Ga_to_that_A": 2.85, "over_the_lowest_form_eV": {"r²SCAN": 0.04}}, {"form": "D", "Ga": {"height_A": 1.32, "neighbours_A": {"Al": [2.55, 2.67, 2.7, 2.71, 2.73, 2.8, 2.84, 3.02, 3.07]}, "next_atom_beyond_those_A": 3.82, "Voronoi_volume_A3": 18.4, "from_the_nearest_Al_site_A": 0.05}, "emptiest_Al_site_before_it_was_emptied": {"height_A": 1.79, "neighbours_A": {"Al": [2.74, 2.74, 2.8, 2.81, 2.81, 2.83, 2.83, 2.85, 2.85, 2.85, 3.15]}, "next_atom_beyond_those_A": 3.59, "Voronoi_volume_A3": 17.2}, "nearest_atom_to_that_site_now_A": 2.62, "Ga_to_that_A": 2.82, "over_the_lowest_form_eV": {"r²SCAN": 0.06}}, {"form": "E", "Ga": {"height_A": 1.83, "neighbours_A": {"Al": [2.69, 2.73, 2.74, 2.76, 2.8, 2.83, 2.84, 2.84, 2.84]}, "next_atom_beyond_those_A": 3.36, "Voronoi_volume_A3": 18.3, "from_the_nearest_Al_site_A": 0.08}, "emptiest_Al_site_before_it_was_emptied": {"height_A": 1.29, "neighbours_A": {"Al": [2.57, 2.71, 2.73, 2.73, 2.77, 2.79, 2.83, 2.83, 2.97, 2.97]}, "next_atom_beyond_those_A": 3.87, "Voronoi_volume_A3": 16.9}, "nearest_atom_to_that_site_now_A": 2.28, "Ga_to_that_A": 2.78, "over_the_lowest_form_eV": {"r²SCAN": 0.1}}, {"form": "F", "Ga": {"height_A": 1.28, "neighbours_A": {"Al": [2.51, 2.7, 2.72, 2.72, 2.73, 2.76, 2.76, 3.06, 3.06]}, "next_atom_beyond_those_A": 3.86, "Voronoi_volume_A3": 17.6, "from_the_nearest_Al_site_A": 0.03}, "emptiest_Al_site_before_it_was_emptied": {"height_A": 0.0, "neighbours_A": {"Al": [2.73, 2.73, 2.74, 2.74, 2.74, 2.74, 2.79, 2.79, 2.87, 2.87]}, "next_atom_beyond_those_A": 3.9, "Voronoi_volume_A3": 16.3}, "nearest_atom_to_that_site_now_A": 2.59, "Ga_to_that_A": 2.77, "over_the_lowest_form_eV": {"r²SCAN": 0.1}}, {"form": "G", "Ga": {"height_A": 0.28, "neighbours_A": {"Al": [2.81, 2.87, 2.91, 2.92, 2.93, 2.93, 3.03, 3.07, 3.13, 3.42, 3.43, 3.48, 3.49]}, "next_atom_beyond_those_A": 3.89, "Voronoi_volume_A3": 20.6, "from_the_nearest_Al_site_A": 0.31}, "emptiest_Al_site_before_it_was_emptied": {"height_A": 1.29, "neighbours_A": {"Al": [2.57, 2.71, 2.73, 2.73, 2.77, 2.79, 2.83, 2.83, 2.97, 2.97]}, "next_atom_beyond_those_A": 3.87, "Voronoi_volume_A3": 16.9}, "nearest_atom_to_that_site_now_A": 2.29, "Ga_to_that_A": 2.75, "over_the_lowest_form_eV": {"r²SCAN": 0.12}}, {"form": "H", "Ga": {"height_A": 0.03, "neighbours_A": {"Al": [2.87, 2.91, 2.91, 2.92, 2.96, 2.99, 3.17, 3.2, 3.22, 3.22, 3.24, 3.24, 3.27, 3.3]}, "next_atom_beyond_those_A": 4.03, "Voronoi_volume_A3": 20.2, "from_the_nearest_Al_site_A": 0.07}, "emptiest_Al_site_before_it_was_emptied": {"height_A": 0.0, "neighbours_A": {"Al": [2.87, 2.87, 2.97, 2.97, 2.97, 2.97, 3.15, 3.15, 3.18, 3.18, 3.18, 3.18, 3.25, 3.25]}, "next_atom_beyond_those_A": 3.99, "Voronoi_volume_A3": 19.9}, "nearest_atom_to_that_site_now_A": 2.83, "Ga_to_that_A": 3.97, "over_the_lowest_form_eV": {"r²SCAN": 0.17}}, {"form": "I", "Ga": {"height_A": 1.91, "neighbours_A": {"Al": [2.69, 2.69, 2.73, 2.76, 2.76, 2.78, 2.79, 2.8, 2.81]}, "next_atom_beyond_those_A": 3.37, "Voronoi_volume_A3": 17.3, "from_the_nearest_Al_site_A": 0.12}, "emptiest_Al_site_before_it_was_emptied": {"height_A": 3.03, "neighbours_A": {"Al": [2.73, 2.73, 2.8, 2.81, 2.81, 2.84, 2.84, 2.85, 2.85, 2.86, 2.86, 3.25]}, "next_atom_beyond_those_A": 3.95, "Voronoi_volume_A3": 16.3}, "nearest_atom_to_that_site_now_A": 2.44, "Ga_to_that_A": 2.78, "over_the_lowest_form_eV": {"r²SCAN": 0.2}}, {"form": "J", "Ga": {"height_A": 0.93, "neighbours_A": {"Al": [2.62, 2.62, 2.71, 2.72, 2.84, 2.89, 2.99, 3.02, 3.31]}, "next_atom_beyond_those_A": 3.67, "Voronoi_volume_A3": 19.6, "from_the_nearest_Al_site_A": 1.49}, "emptiest_Al_site_before_it_was_emptied": {"height_A": 1.29, "neighbours_A": {"Al": [2.57, 2.71, 2.73, 2.73, 2.77, 2.79, 2.83, 2.83, 2.97, 2.97]}, "next_atom_beyond_those_A": 3.87, "Voronoi_volume_A3": 16.9}, "nearest_atom_to_that_site_now_A": 1.81, "Ga_to_that_A": 1.81, "over_the_lowest_form_eV": {"r²SCAN": 0.27}}], "lowest_form_over_the_lowest_state_of_Ga_here_eV": {"r²SCAN": 0.49, "PBEsol": 0.52, "RPBE": 0.47}, "main_hops": [{"hop": 1, "between_forms": ["D", "J"], "atoms_that_move_A": [["Ga", 1.79]], "Ga_at_the_top": {"height_A": 1.1, "neighbours_A": {"Al": [2.54, 2.61, 2.64, 2.78, 2.82, 2.83]}, "next_atom_beyond_those_A": 3.24, "Voronoi_volume_A3": 20.0}, "top_over_its_two_ends_eV": {"r²SCAN": [0.25, 0.04]}, "top_over_the_lowest_form_eV": {"r²SCAN": 0.31}}, {"hop": 2, "between_forms": ["E", "I"], "atoms_that_move_A": [["Al", 2.37]], "Al_at_the_top": {"height_A": 2.02, "neighbours_A": {"Al": [2.58, 2.75, 2.76, 2.78], "Ga": [2.62]}, "next_atom_beyond_those_A": 3.17, "Voronoi_volume_A3": 20.4}, "top_over_its_two_ends_eV": {"r²SCAN": [0.43, 0.32]}, "top_over_the_lowest_form_eV": {"r²SCAN": 0.52}}, {"hop": 3, "between_forms": ["A", "F"], "atoms_that_move_A": [["Ga", 2.72]], "Ga_at_the_top": {"height_A": 0.75, "neighbours_A": {"Al": [2.48, 2.53, 2.53]}, "next_atom_beyond_those_A": 2.89, "Voronoi_volume_A3": 19.8}, "top_over_its_two_ends_eV": {"r²SCAN": [0.54, 0.44]}, "top_over_the_lowest_form_eV": {"r²SCAN": 0.54}}, {"hop": 4, "between_forms": ["one that isn't listed", "B"], "atoms_that_move_A": [["Al", 3.05]], "Al_at_the_top": {"height_A": 0.79, "neighbours_A": {"Al": [2.54, 2.6, 2.72, 2.81, 2.99], "Ga": [2.89]}, "next_atom_beyond_those_A": 3.45, "Voronoi_volume_A3": 22.3}, "top_over_the_lowest_form_eV": {"r²SCAN": 0.59}}, {"hop": 5, "between_forms": ["H", "one that isn't listed"], "atoms_that_move_A": [["Al", 2.76]], "Al_at_the_top": {"height_A": 0.0, "neighbours_A": {"Al": [2.63, 2.64, 2.82, 2.82, 2.89, 2.9], "Ga": [2.86]}, "next_atom_beyond_those_A": 3.49, "Voronoi_volume_A3": 21.9}, "top_over_the_lowest_form_eV": {"r²SCAN": 0.61}}, {"hop": 6, "between_forms": ["G", "H"], "atoms_that_move_A": [["Al", 2.96]], "Al_at_the_top": {"height_A": 0.85, "neighbours_A": {"Al": [2.55, 2.6, 2.69, 2.81, 2.92, 2.96]}, "next_atom_beyond_those_A": 3.33, "Voronoi_volume_A3": 22.1}, "top_over_its_two_ends_eV": {"r²SCAN": [0.49, 0.44]}, "top_over_the_lowest_form_eV": {"r²SCAN": 0.61}}], "lowest_route_along_[001]": {"hops_in_a_repeat": 8, "repeat_A": {"[001]": 3.99, "[1-30]": 0.0}, "highest_hop": 2, "migration_barrier_eV": {"r²SCAN": 0.52, "PBEsol": 0.41, "RPBE": 0.37}}, "lowest_route_along_[1-30]": {"hops_in_a_repeat": 12, "repeat_A": {"[001]": 0.0, "[1-30]": 6.32}, "highest_hop": 6, "migration_barrier_eV": {"r²SCAN": 0.61, "PBEsol": 0.64, "RPBE": 0.46}}}, {"defect": "Ga as an interstitial, or on a site beside an interstitial Al atom", "searched": {"PET-MAD": {"starts": 137, "forms": 63, "paths": 791}, "r²SCAN": {"forms": 13, "paths": 6, "further_tops_looked_at": 6}}, "forms": [{"form": "A", "Ga": {"height_A": 1.21, "neighbours_A": {"Al": [2.57, 2.6, 2.64, 2.65, 2.69, 2.8, 2.88, 2.97, 3.08]}, "next_atom_beyond_those_A": 3.47, "Voronoi_volume_A3": 17.1, "from_the_nearest_Al_site_A": 0.53}, "Al_atom_farthest_off_a_site": {"height_A": 0.26, "neighbours_A": {"Al": [2.55, 2.6, 2.64, 2.65, 2.67, 2.7, 2.82, 2.84, 2.9], "Ga": [2.64]}, "next_atom_beyond_those_A": 3.49, "Voronoi_volume_A3": 14.9, "from_the_nearest_Al_site_A": 2.16}, "Ga_to_that_A": 2.64, "host_atoms_well_off_their_sites": 1, "over_the_lowest_form_eV": {"r²SCAN": 0.0}}, {"form": "B", "Ga": {"height_A": 0.14, "neighbours_A": {"Al": [2.53, 2.57, 2.6, 2.61, 2.61, 2.63, 2.63, 2.89, 2.89, 3.0]}, "next_atom_beyond_those_A": 3.37, "Voronoi_volume_A3": 14.5, "from_the_nearest_Al_site_A": 2.17}, "over_the_lowest_form_eV": {"r²SCAN": 0.01}}, {"form": "C", "Ga": {"height_A": 1.29, "neighbours_A": {"Al": [2.57, 2.66, 2.74, 2.76, 2.76, 2.81, 2.86, 2.86, 3.07, 3.1]}, "next_atom_beyond_those_A": 3.7, "Voronoi_volume_A3": 17.4, "from_the_nearest_Al_site_A": 0.04}, "Al_atom_farthest_off_a_site": {"height_A": 0.12, "neighbours_A": {"Al": [2.56, 2.6, 2.61, 2.62, 2.63, 2.63, 2.64, 2.83, 2.84, 2.95, 3.3]}, "next_atom_beyond_those_A": 4.12, "Voronoi_volume_A3": 14.5, "from_the_nearest_Al_site_A": 2.19}, "Ga_to_that_A": 6.12, "host_atoms_well_off_their_sites": 1, "over_the_lowest_form_eV": {"r²SCAN": 0.04}}, {"form": "D", "Ga": {"height_A": 0.0, "neighbours_A": {"Al": [2.69, 2.69, 2.71, 2.75, 2.76, 2.77, 2.8, 2.82, 2.83, 2.89]}, "next_atom_beyond_those_A": 3.89, "Voronoi_volume_A3": 16.3, "from_the_nearest_Al_site_A": 0.1}, "Al_atom_farthest_off_a_site": {"height_A": 0.13, "neighbours_A": {"Al": [2.56, 2.6, 2.62, 2.63, 2.63, 2.64, 2.65, 2.85, 2.85, 2.94, 3.31]}, "next_atom_beyond_those_A": 4.15, "Voronoi_volume_A3": 14.6, "from_the_nearest_Al_site_A": 2.16}, "Ga_to_that_A": 4.77, "host_atoms_well_off_their_sites": 1, "over_the_lowest_form_eV": {"r²SCAN": 0.07}}, {"form": "E", "Ga": {"height_A": 1.85, "neighbours_A": {"Al": [2.68, 2.7, 2.77, 2.78, 2.78, 2.78, 2.84, 2.85, 2.86, 2.93]}, "next_atom_beyond_those_A": 3.33, "Voronoi_volume_A3": 17.0, "from_the_nearest_Al_site_A": 0.06}, "Al_atom_farthest_off_a_site": {"height_A": 0.12, "neighbours_A": {"Al": [2.55, 2.6, 2.61, 2.63, 2.64, 2.64, 2.65, 2.83, 2.86, 2.95, 3.3]}, "next_atom_beyond_those_A": 4.16, "Voronoi_volume_A3": 14.6, "from_the_nearest_Al_site_A": 2.19}, "Ga_to_that_A": 4.63, "host_atoms_well_off_their_sites": 1, "over_the_lowest_form_eV": {"r²SCAN": 0.11}}, {"form": "F", "Ga": {"height_A": 1.85, "neighbours_A": {"Al": [2.78, 2.79, 2.79, 2.79, 2.81, 2.81, 2.82, 2.82, 2.82, 2.88, 2.89]}, "next_atom_beyond_those_A": 3.66, "Voronoi_volume_A3": 16.9, "from_the_nearest_Al_site_A": 0.16}, "Al_atom_farthest_off_a_site": {"height_A": 0.11, "neighbours_A": {"Al": [2.56, 2.6, 2.61, 2.62, 2.62, 2.64, 2.64, 2.84, 2.84, 2.97, 3.28]}, "next_atom_beyond_those_A": 4.17, "Voronoi_volume_A3": 14.6, "from_the_nearest_Al_site_A": 2.17}, "Ga_to_that_A": 5.29, "host_atoms_well_off_their_sites": 1, "over_the_lowest_form_eV": {"r²SCAN": 0.16}}], "lowest_form_over_the_lowest_state_of_Ga_here_eV": {"r²SCAN": 0.44, "PBEsol": 0.34, "RPBE": 0.34}, "main_hops": [{"hop": 1, "between_forms": ["A", "A"], "atoms_that_move_A": [["Al", 2.44], ["Al", 2.44], ["Ga", 1.01]], "Ga_at_the_top": {"height_A": 1.55, "neighbours_A": {"Al": [2.56, 2.6, 2.64, 2.64, 2.66, 2.67, 2.8, 2.85, 3.04, 3.08, 3.17]}, "next_atom_beyond_those_A": 3.63, "Voronoi_volume_A3": 15.5}, "top_over_its_two_ends_eV": {"r²SCAN": [0.3, 0.3]}, "top_over_the_lowest_form_eV": {"r²SCAN": 0.3}}, {"hop": 2, "between_forms": ["F", "B"], "atoms_that_move_A": [["Al", 2.57], ["Ga", 2.22], ["Al", 2.16]], "Ga_at_the_top": {"height_A": 0.58, "neighbours_A": {"Al": [2.62, 2.62, 2.68, 2.71, 2.78, 2.82, 2.82, 2.83, 2.84, 2.86]}, "next_atom_beyond_those_A": 3.76, "Voronoi_volume_A3": 16.5}, "top_over_its_two_ends_eV": {"r²SCAN": [0.45, 0.6]}, "top_over_the_lowest_form_eV": {"r²SCAN": 0.61}}, {"hop": 3, "between_forms": ["E", "E"], "atoms_that_move_A": [["Al", 2.74], ["Al", 2.46], ["Al", 2.17]], "Al_at_the_top": {"height_A": 1.16, "neighbours_A": {"Al": [2.6, 2.61, 2.61, 2.64, 2.66, 2.68, 2.86, 3.06]}, "next_atom_beyond_those_A": 3.29, "Voronoi_volume_A3": 17.2}, "top_over_its_two_ends_eV": {"r²SCAN": [0.58, 0.58]}, "top_over_the_lowest_form_eV": {"r²SCAN": 0.69}}], "lowest_route_along_[001]": {"hops_in_a_repeat": 3, "repeat_A": {"[001]": 4.0, "[1-30]": 0.0}, "highest_hop": 1, "migration_barrier_eV": {"r²SCAN": 0.3, "PBEsol": 0.22, "RPBE": 0.22}}, "lowest_route_along_[1-30]": {"hops_in_a_repeat": 6, "repeat_A": {"[001]": 0.0, "[1-30]": 6.32}, "highest_hop": 3, "migration_barrier_eV": {"r²SCAN": 0.69, "PBEsol": 0.62, "RPBE": 0.54}}}], "result": {"in the perfect crystal": {"carried_in_r²SCAN_by": "Ga in place of Al, with one Al vacancy", "activation_energy_eV": {"r²SCAN": 1.42, "PBEsol": 1.32, "RPBE": 1.17}}, "along [001]": {"carried_in_r²SCAN_by": "Ga as an interstitial, or on a site beside an interstitial Al atom", "activation_energy_eV": {"r²SCAN": 0.74, "PBEsol": 0.55, "RPBE": 0.56}}, "along [1-30]": {"carried_in_r²SCAN_by": "Ga in place of Al, with one Al vacancy", "activation_energy_eV": {"r²SCAN": 1.1, "PBEsol": 0.95, "RPBE": 0.88}}, "segregation_energy_eV_negative_if_bound": {"r²SCAN": -0.25, "PBEsol": -0.17, "RPBE": -0.17}, "easiest_top_over_the_lowest_state_in_the_perfect_crystal_eV": {"r²SCAN": 0.49, "PBEsol": 0.38, "RPBE": 0.39}, "easiest_direction_less_the_perfect_crystal_eV": {"r²SCAN": -0.68, "PBEsol": -0.77, "RPBE": -0.61}, "agreement": "The methods agree on the sign. In r²SCAN, PBEsol and RPBE the activation energy is lower along the boundary. They span 0.16 eV, or 21% of the largest.", "with_the_segregation_energy_counted": {"about": "That difference plus the segregation energy is the change in the activation energy of the flux of Ga, while it's dilute and in equilibrium with the perfect crystal. A strongly bound one soon fills its sites, and then gains less.", "easiest_direction_less_the_perfect_crystal_eV": {"r²SCAN": -0.93, "PBEsol": -0.94, "RPBE": -0.78}, "agreement": "The methods agree on the sign. In r²SCAN, PBEsol and RPBE that flux has a lower activation energy along the boundary. They span 0.16 eV, or 17% of the largest."}, "log10_rates": {"about": "The common logarithm of (kT/h) exp(−E/kT), per second, with that activation energy as E. The prefactor is assumed, and entropies and correlation are left out, so it may be off by a few powers of ten.", "at_100_C": {"easiest direction": {"r²SCAN": 2.9, "PBEsol": 5.5, "RPBE": 5.3, "spread": 2.6}, "perfect crystal": {"r²SCAN": -6.3, "PBEsol": -4.9, "RPBE": -2.9, "spread": 3.4}}, "at_400_C": {"easiest direction": {"r²SCAN": 7.6, "PBEsol": 9.0, "RPBE": 9.0, "spread": 1.4}, "perfect crystal": {"r²SCAN": 2.5, "PBEsol": 3.3, "RPBE": 4.4, "spread": 1.9}}}}, "structures": {"of": "Ga as an interstitial, or on a site beside an interstitial Al atom, at the boundary, relaxed in r²SCAN", "cell_A": [[7.9893, 6.3161, 0.0], [-7.9893, 6.3161, 0.0], [0.0, 0.0, 28.652]], "boundary_at_z_A": 14.33, "symbols": "Al Al Al Al Al Al Al Al Al Al Al Al Al Al Al Al Al Al Al Al Al Al Al Al Al Al Al Al Al Al Al Al Al Al Al Al Al Al Al Al Al Al Al Al Al Al Al Al Al Al Al Al Al Al Al Al Al Al Al Al Al Al Al Al Al Al Al Al Al Al Al Al Al Al Al Al Al Al Al Al Al Al Al Al Al Al Al Al Al Al Al Al Al Al Al Al Al Al Al Al Al Al Al Al Al Al Al Al Al Al Al Al Al Al Al Al Al Al Al Al Al Al Al Al Al Al Al Al Al Al Al Al Al Al Al Al Al Al Al Al Al Al Al Al Al Al Al Al Al Al Al Al Al Al Al Al Al Al Al Al Al Al Al Al Al Al Al Al Al Al Al Al Al Al Al Al Ga", "lowest_form_A": [[-1.0, 7.19, 0.0], [-3.0, 9.24, 0.0], [-3.0, 11.72, 1.29], [-1.0, 9.78, 1.79], [-1.0, 9.78, 26.86], [-3.0, 11.72, 27.37], [3.0, 0.87, 0.0], [1.0, 2.93, 0.0], [1.0, 5.41, 1.29], [3.0, 3.46, 1.79], [3.0, 3.46, 26.86], [1.0, 5.41, 27.37], [3.0, 7.19, 0.0], [1.0, 9.24, 0.0], [1.0, 11.72, 1.29], [3.0, 9.78, 1.79], [3.0, 9.78, 26.86], [1.0, 11.72, 27.37], [6.99, 7.19, 0.0], [4.99, 9.24, 0.0], [4.99, 11.72, 1.29], [6.99, 9.78, 1.79], [6.99, 9.78, 26.86], [4.99, 11.72, 27.37], [-3.0, 7.89, 2.37], [-1.0, 12.35, 3.02], [-3.0, 10.42, 3.71], [-1.0, 8.54, 4.29], [-3.0, 6.65, 4.93], [-0.99, 11.08, 5.55], [-3.0, 9.18, 6.2], [-1.0, 7.28, 6.82], [-2.99, 11.72, 7.42], [-0.99, 9.81, 8.08], [-3.0, 7.92, 8.74], [-1.01, 12.34, 9.32], [-2.99, 10.49, 9.91], [-0.99, 8.57, 10.59], [-3.0, 6.72, 11.36], [-0.92, 11.1, 11.92], [-3.01, 9.47, 12.35], [-2.97, 11.78, 14.37], [-1.02, 9.66, 14.3], [-0.86, 7.16, 15.69], [-2.96, 9.14, 16.24], [-0.98, 11.01, 16.72], [-2.97, 6.56, 17.4], [-0.98, 8.48, 18.1], [-2.98, 10.38, 18.69], [-0.98, 12.26, 19.31], [-2.98, 7.84, 19.94], [-0.98, 9.75, 20.58], [-2.98, 11.65, 21.21], [-0.99, 7.23, 21.84], [-2.98, 9.13, 22.46], [-0.99, 11.04, 23.1], [-2.99, 6.62, 23.73], [-0.99, 8.51, 24.37], [-2.99, 10.39, 24.94], [-0.99, 12.33, 25.62], [-2.99, 7.88, 26.29], [1.0, 1.58, 2.37], [2.99, 6.03, 3.03], [1.0, 4.11, 3.71], [3.0, 2.22, 4.29], [1.0, 0.34, 4.93], [2.99, 4.76, 5.56], [0.99, 2.87, 6.19], [3.0, 0.97, 6.82], [0.99, 5.4, 7.46], [2.99, 3.5, 8.07], [1.0, 1.61, 8.69], [3.02, 6.02, 9.32], [0.99, 4.13, 9.99], [2.98, 2.26, 10.58], [0.96, 0.32, 11.13], [2.93, 4.8, 11.91], [0.99, 2.92, 12.5], [2.69, 0.86, 13.03], [1.1, 5.32, 14.59], [3.06, 3.34, 14.31], [2.94, 0.84, 15.66], [1.03, 2.8, 16.16], [3.03, 4.68, 16.73], [1.0, 0.24, 17.42], [3.02, 2.16, 18.09], [1.03, 4.05, 18.67], [3.02, 5.94, 19.31], [1.02, 1.52, 19.94], [3.01, 3.43, 20.58], [1.02, 5.33, 21.2], [3.01, 0.91, 21.84], [1.01, 2.81, 22.46], [3.0, 4.72, 23.1], [1.01, 0.3, 23.72], [3.0, 2.19, 24.37], [1.01, 4.08, 24.94], [3.0, 6.02, 25.62], [1.0, 1.56, 26.28], [1.0, 7.89, 2.37], [2.99, 12.35, 3.03], [1.0, 10.42, 3.71], [3.0, 8.54, 4.28], [1.0, 6.65, 4.93], [3.0, 11.08, 5.56], [1.0, 9.18, 6.19], [3.0, 7.29, 6.81], [1.0, 11.71, 7.46], [3.01, 9.82, 8.09], [1.0, 7.93, 8.69], [3.02, 12.34, 9.36], [1.01, 10.43, 9.98], [3.03, 8.56, 10.58], [1.06, 6.65, 11.12], [3.0, 11.08, 11.92], [1.03, 9.22, 12.49], [2.97, 7.22, 13.03], [0.98, 11.68, 14.5], [2.98, 9.64, 14.34], [3.03, 7.18, 15.64], [1.01, 9.13, 16.16], [3.0, 10.99, 16.77], [1.06, 6.55, 17.44], [3.01, 8.48, 18.08], [1.0, 10.37, 18.67], [3.02, 12.26, 19.3], [1.02, 7.84, 19.95], [3.01, 9.75, 20.57], [1.01, 11.65, 21.2], [3.01, 7.23, 21.84], [1.01, 9.13, 22.46], [3.0, 11.03, 23.09], [1.01, 6.62, 23.72], [3.0, 8.51, 24.37], [1.0, 10.39, 24.94], [3.0, 12.33, 25.62], [1.0, 7.88, 26.28], [4.99, 7.89, 2.37], [6.99, 12.35, 3.03], [5.0, 10.42, 3.71], [6.99, 8.54, 4.28], [4.99, 6.66, 4.92], [6.99, 11.08, 5.56], [5.0, 9.18, 6.2], [6.99, 7.29, 6.81], [5.0, 11.71, 7.47], [6.99, 9.82, 8.09], [5.0, 7.92, 8.73], [6.97, 12.35, 9.37], [5.0, 10.48, 10.04], [6.97, 8.56, 10.58], [5.01, 6.61, 11.3], [6.99, 11.09, 11.93], [5.01, 9.18, 12.54], [7.06, 7.22, 13.04], [4.99, 11.4, 14.79], [7.04, 9.65, 14.34], [7.01, 7.18, 15.63], [5.01, 9.05, 16.2], [7.04, 10.99, 16.77], [5.02, 6.53, 17.4], [7.02, 8.48, 18.08], [5.01, 10.37, 18.68], [7.01, 12.26, 19.3], [5.01, 7.84, 19.93], [7.01, 9.75, 20.57], [5.01, 11.65, 21.2], [7.0, 7.23, 21.84], [5.0, 9.13, 22.46], [7.0, 11.03, 23.1], [5.0, 6.62, 23.73], [7.0, 8.51, 24.37], [5.0, 10.39, 24.94], [7.0, 12.33, 25.62], [5.0, 7.88, 26.29], [-2.91, 7.58, 14.07], [-0.49, 7.09, 13.12]], "top_of_the_easiest_route_A": [[-1.0, 7.19, 0.0], [-3.0, 9.24, 0.0], [-3.0, 11.72, 1.29], [-1.0, 9.78, 1.79], [-1.0, 9.78, 26.86], [-3.0, 11.72, 27.37], [3.0, 0.87, 0.0], [1.0, 2.93, 0.0], [1.0, 5.41, 1.29], [3.0, 3.46, 1.79], [3.0, 3.46, 26.86], [1.0, 5.41, 27.37], [3.0, 7.19, 0.0], [1.0, 9.24, 0.0], [1.0, 11.72, 1.29], [3.0, 9.78, 1.79], [3.0, 9.78, 26.86], [1.0, 11.72, 27.37], [6.99, 7.19, 0.0], [4.99, 9.24, 0.0], [4.99, 11.72, 1.29], [6.99, 9.78, 1.79], [6.99, 9.78, 26.86], [4.99, 11.72, 27.37], [-3.0, 7.87, 2.37], [-1.0, 12.31, 3.03], [-3.0, 10.37, 3.71], [-1.0, 8.48, 4.28], [-3.0, 6.58, 4.92], [-1.0, 11.0, 5.55], [-3.0, 9.09, 6.18], [-1.0, 7.18, 6.8], [-2.99, 11.59, 7.45], [-1.0, 9.7, 8.06], [-3.0, 7.78, 8.69], [-1.0, 12.19, 9.35], [-2.98, 10.29, 9.99], [-1.0, 8.42, 10.51], [-3.04, 6.45, 11.18], [-1.0, 10.9, 11.94], [-2.94, 9.01, 12.52], [-2.99, 11.77, 14.43], [-0.95, 9.72, 14.4], [0.58, 7.38, 14.79], [-3.01, 9.41, 16.24], [-0.98, 11.17, 16.77], [-2.99, 6.76, 17.51], [-0.98, 8.64, 18.04], [-2.98, 10.54, 18.71], [-0.97, 12.42, 19.32], [-2.98, 8.0, 19.96], [-0.98, 9.87, 20.57], [-2.98, 11.77, 21.21], [-0.98, 7.33, 21.83], [-2.98, 9.23, 22.46], [-0.99, 11.12, 23.1], [-2.98, 6.69, 23.72], [-0.99, 8.56, 24.36], [-2.99, 10.44, 24.94], [-1.0, 12.37, 25.63], [-2.99, 7.9, 26.28], [1.0, 1.56, 2.37], [3.0, 6.0, 3.03], [1.0, 4.06, 3.71], [3.0, 2.17, 4.28], [1.0, 0.27, 4.93], [3.0, 4.68, 5.56], [1.0, 2.77, 6.19], [3.0, 0.86, 6.81], [1.0, 5.27, 7.45], [3.01, 3.37, 8.08], [1.0, 1.45, 8.72], [3.01, 5.87, 9.33], [1.01, 3.96, 9.96], [3.02, 2.08, 10.57], [1.01, 0.14, 11.26], [3.03, 4.59, 11.88], [1.02, 2.64, 12.45], [3.02, 0.77, 13.06], [1.05, 5.0, 13.87], [3.09, 3.32, 14.3], [3.03, 1.0, 15.67], [1.01, 2.97, 16.1], [2.99, 4.86, 16.72], [1.02, 0.4, 17.4], [2.98, 2.34, 18.09], [0.99, 4.24, 18.59], [3.01, 6.09, 19.31], [1.01, 1.68, 19.93], [2.99, 3.57, 20.57], [1.01, 5.45, 21.18], [3.01, 1.02, 21.84], [1.01, 2.91, 22.45], [3.0, 4.8, 23.09], [1.01, 0.38, 23.73], [3.0, 2.25, 24.36], [1.01, 4.13, 24.94], [3.0, 6.05, 25.63], [1.0, 1.58, 26.28], [1.0, 7.87, 2.37], [2.99, 12.31, 3.03], [1.0, 10.37, 3.71], [3.0, 8.48, 4.28], [1.0, 6.58, 4.92], [3.0, 11.0, 5.56], [1.0, 9.08, 6.18], [3.0, 7.18, 6.81], [0.99, 11.59, 7.45], [2.99, 9.68, 8.07], [1.0, 7.78, 8.69], [2.98, 12.19, 9.32], [0.99, 10.3, 9.98], [2.98, 8.39, 10.58], [1.05, 6.45, 11.18], [2.97, 10.91, 11.89], [0.98, 9.02, 12.47], [2.97, 7.07, 13.07], [1.05, 11.82, 14.51], [2.91, 9.63, 14.32], [3.17, 7.32, 15.68], [1.05, 9.43, 16.3], [3.06, 11.17, 16.74], [1.05, 6.79, 17.42], [3.06, 8.66, 18.11], [1.03, 10.56, 18.73], [3.02, 12.41, 19.32], [1.02, 7.99, 19.94], [3.04, 9.88, 20.58], [1.01, 11.77, 21.21], [3.01, 7.33, 21.83], [1.01, 9.22, 22.46], [3.01, 11.12, 23.1], [1.01, 6.69, 23.72], [3.0, 8.57, 24.37], [1.0, 10.44, 24.94], [3.0, 12.37, 25.63], [1.0, 7.9, 26.28], [4.99, 7.87, 2.37], [6.99, 12.31, 3.03], [4.99, 10.37, 3.71], [6.99, 8.48, 4.28], [5.0, 6.58, 4.93], [6.99, 11.0, 5.56], [4.99, 9.08, 6.19], [6.99, 7.18, 6.82], [4.99, 11.59, 7.45], [6.99, 9.68, 8.08], [4.99, 7.77, 8.72], [6.99, 12.18, 9.32], [4.98, 10.27, 9.97], [6.99, 8.38, 10.57], [5.0, 6.46, 11.27], [6.99, 10.86, 11.82], [4.97, 8.97, 12.48], [7.0, 7.06, 13.05], [4.92, 11.38, 13.9], [6.99, 9.59, 14.26], [7.0, 7.3, 15.64], [5.04, 9.32, 16.12], [7.04, 11.41, 16.44], [5.05, 6.71, 17.45], [7.02, 8.68, 18.03], [5.06, 10.54, 18.62], [7.03, 12.42, 19.26], [5.03, 7.99, 19.94], [7.01, 9.89, 20.55], [5.02, 11.77, 21.18], [7.01, 7.34, 21.84], [5.01, 9.23, 22.46], [7.0, 11.12, 23.09], [5.01, 6.69, 23.73], [7.0, 8.57, 24.37], [5.0, 10.44, 24.94], [7.0, 12.37, 25.62], [5.0, 7.9, 26.28], [-2.18, 7.28, 15.03], [-1.01, 7.0, 12.77]]}, "run_times": ["search for forms and paths on the learned potential PET-MAD, 21 runs (107 to 177 atoms): 2 to 1,800 s each on 8 vCPUs (AMD EPYC, Intel Xeon).", "search for forms and paths on the learned potential PET-MAD, 2 runs (175 to 177 atoms): 4,384 to 8,627 s each on 16 vCPUs (AMD EPYC).", "force constants on the learned potential PET-MAD, from which DFT's optimiser starts, 20 runs (175 to 177 atoms): 55 to 246 s each on 8 vCPUs (AMD EPYC, Intel Xeon).", "r²SCAN relaxations of forms, paths and saddles in the DFT code, 26 runs (175 to 177 atoms): 8 to 97 s each on one H100.", "r²SCAN single point, with a search for lower electronic states, in the DFT code, 30 runs (107 to 177 atoms): 13 to 30 s each on one H100.", "PBEsol stresses of the perfect crystal, for its lattice, in the DFT code (1 atoms): 4 s on 16 vCPUs (AMD EPYC).", "PBEsol single point, with a search for lower electronic states, in the DFT code, 12 runs (107 to 177 atoms): 11 to 22 s each on one H100.", "RPBE stresses of the perfect crystal, for its lattice, in the DFT code (1 atoms): 4 s on 16 vCPUs (AMD EPYC).", "RPBE single point, with a search for lower electronic states, in the DFT code, 11 runs (175 to 177 atoms): 13 to 18 s each on one H100.", "PBEsol single point, with a search for lower electronic states, in the DFT code, 3 runs (107 to 176 atoms): 12 to 15 s each on one H200.", "RPBE single point, with a search for lower electronic states, in the DFT code, 4 runs (107 to 176 atoms): 10 to 16 s each on one H200.", "r²SCAN relaxations of forms, paths and saddles in the DFT code, 6 runs (107 to 108 atoms): 83 to 190 s each on 8 vCPUs (AMD EPYC).", "r²SCAN single point, with a search for lower electronic states, in the DFT code, 5 runs (107 to 108 atoms): 12 to 23 s each on one H200.", "r²SCAN single point, with a search for lower electronic states, in the DFT code (108 atoms): 119 s on 8 vCPUs (AMD EPYC).", "PBEsol single point, with a search for lower electronic states, in the DFT code (108 atoms): 39 s on 8 vCPUs (AMD EPYC).", "RPBE single point, with a search for lower electronic states, in the DFT code (108 atoms): 50 s on 8 vCPUs (AMD EPYC)."]}